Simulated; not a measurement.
{"material": "amorphous SiO₂/largely crystalline HfO₂ with an oxide layer of 75% Ba and 25% Mg", "family": "dipole layers between amorphous silica and largely crystalline hafnia", "design": {"dopant": "Ba", "codopant": "Mg", "share": 25}, "added_cations_1e14_per_cm2": {"Ba": 5.44, "Mg": 1.81}, "method": "Learned potentials made this structure. NEP89 quenched the two films, and PET-MAD relaxed them, and then, with every mass set to 25 u, melted the middle of the stack at 5000 K, held it at 3200 K for 4.5 ps, cooled it to 1400 K in 9 ps and then to 100 K, and relaxed it. r²SCAN at 500 eV (PAW, Γ point, dipole correction) then relaxed it for up to 12 steps, towards 0.12 eV/Å. Atoms tagged 0 stayed where the potentials put them, and those tagged 2 moved as one body. The undoped stacks' and crystalline oxides' values were calculated beforehand in the DFT code, with the same PAW files. A threshold shift is the vacuum step of a blank, which is the same stack with a layer of HfO₂, less this stack's.", "check_against_measurements": "This method missed its check: for six elements, differences between mean shifts were 0.32 V off, where 0.25 was allowed and predicting no change gives 0.44. That supports a large change's direction, and not its size. The other quantities are unchecked. No measured shift was compared for Ba.", "limits": "There is no silicon channel, gate metal or fixed charge, and the layer was put at the interface by hand. The potentials have no explicit long-range electrostatics. PET-MAD's energies favour large dipoles more than r²SCAN's do, so it probably exaggerates differences between layers. The slab's free faces can set its gap. The melt's height is fixed by an assumed volume for each oxide, which the added thickness mostly repeats.", "note": "This is one small glass. Its step scatters from glass to glass by 0.6 to 1.2 V, depending on the layer, so only the mean of many is a prediction. A state's shares are as the DFT code divides it among the atoms, and another division would give other shares.", "zero_of_the_shifts": "The blank only adds HfO₂ to HfO₂, which should shift nothing, yet its vacuum step lies 0.26 ± 0.05 V from that of the stack with no layer, for an unknown cause. So the zero of these shifts is unsure by about that much, and those from the blank were mostly more negative than the measured ones.", "threshold_shift_of_all_cells_V": {"mean": -1.314, "standard_error": 0.082, "cells": 126, "mean_from_the_stack_with_no_layer": -1.048}, "r2SCAN": {"vacuum_step_hafnia_less_silica_eV": 0.176, "slab_gap_eV": 3.668, "highest_filled_state_shares": {"O": 0.94, "Si": 0.0, "Hf": 0.06, "Ba": 0.0, "Mg": 0.0}, "lowest_empty_state_shares": {"O": 0.68, "Si": 0.23, "Hf": 0.0, "Ba": 0.08, "Mg": 0.01}, "threshold_shift_V": -0.91, "largest_force_left_eV_per_angstrom": 0.098, "dopants": {"Ba": {"effective_coordination_number": 4.7, "oxygen_bond_angstrom": 2.677, "share_of_its_oxygens_on_Si": 0.57, "share_of_its_oxygens_on_Hf": 0.52}, "Mg": {"effective_coordination_number": 4.08, "oxygen_bond_angstrom": 1.979, "share_of_its_oxygens_on_Si": 1.0, "share_of_its_oxygens_on_Hf": 0.0}}, "Si_O_Si_bridges": 42, "oxygens_on_one_Si": 12, "O_O_bonds": 0}, "structure_from_the_learned_potentials": {"cell_angstrom": [10.5, 10.5, 29.0], "elements": "O O Si O O O O O O O Si O O O Si Si O O Si Si O O Si Si O O Si O Si Si O Si Si Si Si Si O Si Si O Si O Si O O O O O Si O O O O O O Si O O O O O O O Si O O Si O O O O O O Hf Hf Hf O O O Hf O O O O O Hf O O O Hf Hf Hf O O O Hf O O O O O Hf O O O O O O O Hf O O O O Hf O Hf O O Hf Hf O O O Hf O O O O O Hf O Hf Hf Hf Hf O Hf O O O Hf O Hf Ba O O O Mg O Ba O O Mg Ba Ba Ba O O Ba", "tags": "1010001011010010111101101000001110001111111110101111000010000010000101112211222121112211111212222121121221212212111112122111222222211112111222211111111111111111", "positions_angstrom": [[8.5, 8.756, 9.928], [10.096, 2.97, 5.965], [10.342, 0.724, 10.86], [10.276, 7.886, 8.088], [8.275, 9.634, 7.444], [0.673, 5.413, 7.206], [8.0, 4.058, 10.409], [6.567, 9.819, 5.3], [1.16, 6.268, 9.636], [0.32, 2.18, 14.379], [7.968, 6.648, 6.314], [6.003, 6.38, 12.923], [10.433, 0.871, 7.509], [6.603, 4.826, 8.306], [6.522, 7.318, 11.736], [10.237, 1.318, 5.954], [5.539, 1.081, 12.824], [0.89, 1.341, 11.889], [1.225, 1.177, 13.527], [1.441, 5.054, 10.662], [8.426, 7.992, 5.458], [3.812, 1.998, 11.109], [4.218, 4.261, 14.868], [3.906, 7.888, 7.864], [5.582, 8.605, 11.375], [9.047, 0.356, 5.33], [1.273, 0.52, 8.34], [5.052, 3.951, 6.484], [8.095, 9.594, 5.832], [8.754, 8.41, 8.396], [6.913, 6.428, 10.44], [3.988, 8.25, 10.869], [3.202, 2.635, 9.73], [2.573, 0.771, 5.8], [4.541, 2.48, 6.935], [5.128, 10.182, 5.965], [3.813, 6.703, 11.106], [1.91, 6.074, 13.7], [9.125, 8.687, 11.461], [10.44, 7.935, 11.837], [6.646, 4.88, 9.946], [3.057, 9.347, 11.507], [4.178, 1.912, 12.761], [2.634, 4.111, 10.06], [4.484, 3.414, 13.444], [2.347, 10.496, 7.236], [5.444, 4.197, 10.701], [4.578, 6.407, 7.715], [9.41, 3.468, 9.941], [1.744, 5.424, 12.197], [0.073, 4.172, 10.789], [9.365, 1.866, 10.235], [7.896, 7.128, 7.883], [5.435, 1.147, 6.647], [3.135, 2.264, 6.139], [9.962, 4.317, 6.927], [0.95, 10.14, 13.9], [4.354, 2.448, 8.541], [2.32, 7.533, 7.625], [6.473, 6.124, 5.956], [8.878, 5.3, 6.204], [1.109, 0.936, 5.12], [4.144, 8.627, 9.265], [0.96, 6.769, 8.1], [9.624, 3.639, 8.374], [4.681, 8.892, 6.85], [5.628, 5.337, 7.107], [1.954, 1.814, 9.076], [3.78, 10.468, 5.041], [9.246, 10.318, 11.705], [0.672, 5.683, 14.63], [0.578, 10.32, 9.678], [5.783, 5.622, 21.949], [7.038, 2.12, 23.53], [7.012, 4.885, 16.831], [5.981, 2.229, 19.801], [8.506, 5.624, 22.135], [5.784, 2.121, 21.948], [5.746, 0.371, 23.905], [3.507, 7.163, 18.525], [5.744, 7.377, 23.904], [2.091, 2.412, 18.581], [3.122, 7.412, 16.663], [10.374, 6.088, 17.934], [0.491, 3.873, 23.896], [9.623, 7.373, 22.423], [4.369, 9.172, 18.473], [9.833, 7.371, 20.22], [7.133, 3.711, 20.458], [3.179, 0.452, 18.841], [8.588, 0.144, 18.238], [7.04, 9.119, 23.53], [4.526, 1.829, 18.252], [3.259, 2.123, 22.144], [5.787, 9.118, 21.947], [9.621, 3.872, 22.422], [0.492, 0.372, 23.897], [7.388, 8.635, 18.819], [8.508, 9.122, 22.136], [2.398, 5.208, 18.733], [7.02, 0.574, 19.45], [4.37, 7.375, 22.434], [7.976, 0.11, 16.43], [8.188, 7.371, 23.953], [2.933, 3.873, 23.956], [4.98, 7.309, 20.236], [5.745, 3.875, 23.905], [9.784, 1.777, 18.149], [8.186, 3.873, 23.949], [1.783, 9.121, 23.53], [10.393, 3.914, 20.163], [0.491, 7.372, 23.897], [1.824, 0.397, 20.302], [5.604, 4.923, 15.363], [6.073, 5.271, 19.885], [4.885, 5.682, 18.136], [0.469, 2.001, 19.766], [0.534, 5.617, 21.94], [4.485, 3.847, 20.223], [1.784, 5.62, 23.529], [7.04, 5.623, 23.53], [1.932, 7.531, 19.804], [4.624, 0.419, 20.377], [6.119, 3.594, 18.124], [9.622, 0.373, 22.424], [3.256, 9.125, 22.144], [2.932, 0.373, 23.959], [3.257, 5.624, 22.143], [0.531, 2.12, 21.942], [8.188, 0.371, 23.952], [4.372, 0.373, 22.435], [9.78, 0.262, 20.257], [8.729, 7.263, 18.139], [0.682, 9.191, 19.748], [5.824, 9.233, 19.831], [4.373, 3.875, 22.433], [8.306, 3.913, 15.76], [3.801, 3.758, 18.174], [2.857, 1.444, 13.561], [0.533, 9.118, 21.942], [8.504, 2.122, 22.136], [1.785, 2.122, 23.528], [2.931, 7.373, 23.958], [0.69, 5.775, 19.736], [0.94, 8.514, 15.971], [7.889, 8.053, 12.331], [3.413, 3.656, 16.115], [7.619, 5.724, 18.723], [1.528, 8.872, 12.514], [1.797, 9.745, 18.059], [8.18, 1.508, 14.566], [9.861, 9.028, 18.099], [2.25, 7.632, 13.777], [4.516, 5.193, 12.076], [6.134, 0.581, 10.455], [8.743, 5.78, 13.859], [4.808, 7.762, 14.95], [3.402, 5.476, 14.134], [7.911, 6.735, 16.326], [0.48, 3.711, 16.503]]}, "structure_after_r2SCAN": {"cell_angstrom": [10.5, 10.5, 29.0], "elements": "O O Si O O O O O O O Si O O O Si Si O O Si Si O O Si Si O O Si O Si Si O Si Si Si Si Si O Si Si O Si O Si O O O O O Si O O O O O O Si O O O O O O O Si O O Si O O O O O O Hf Hf Hf O O O Hf O O O O O Hf O O O Hf Hf Hf O O O Hf O O O O O Hf O O O O O O O Hf O O O O Hf O Hf O O Hf Hf O O O Hf O O O O O Hf O Hf Hf Hf Hf O Hf O O O Hf O Hf Ba O O O Mg O Ba O O Mg Ba Ba Ba O O Ba", "tags": "1010001011010010111101101000001110001111111110101111000010000010000101112211222121112211111212222121121221212212111112122111222222211112111222211111111111111111", "positions_angstrom": [[8.493, 8.756, 9.923], [10.096, 2.97, 5.965], [10.373, 0.663, 10.832], [10.276, 7.886, 8.088], [8.275, 9.634, 7.444], [0.673, 5.413, 7.206], [7.966, 3.926, 10.391], [6.567, 9.819, 5.3], [1.155, 6.237, 9.617], [0.312, 2.028, 14.247], [7.968, 6.648, 6.314], [6.04, 6.338, 12.904], [10.433, 0.871, 7.509], [6.603, 4.826, 8.306], [6.614, 7.264, 11.738], [10.237, 1.318, 5.954], [5.564, 0.964, 12.694], [0.967, 1.266, 11.806], [1.262, 1.038, 13.439], [1.439, 5.008, 10.617], [8.426, 7.992, 5.458], [3.796, 1.919, 11.043], [4.216, 4.052, 14.743], [3.906, 7.888, 7.864], [5.706, 8.551, 11.308], [9.047, 0.356, 5.33], [1.273, 0.52, 8.34], [5.052, 3.951, 6.484], [8.095, 9.594, 5.832], [8.754, 8.41, 8.396], [7.024, 6.352, 10.455], [4.094, 8.24, 10.856], [3.193, 2.611, 9.709], [2.573, 0.771, 5.8], [4.541, 2.48, 6.935], [5.128, 10.182, 5.965], [3.877, 6.699, 11.062], [1.961, 5.956, 13.642], [9.185, 8.644, 11.434], [10.544, 7.925, 11.676], [6.656, 4.833, 9.947], [3.195, 9.36, 11.501], [4.188, 1.77, 12.671], [2.621, 4.086, 9.981], [4.485, 3.278, 13.297], [2.347, 10.496, 7.236], [5.422, 4.192, 10.677], [4.578, 6.407, 7.715], [9.411, 3.411, 9.934], [1.83, 5.332, 12.127], [0.054, 4.15, 10.783], [9.411, 1.81, 10.2], [7.896, 7.128, 7.883], [5.435, 1.147, 6.647], [3.135, 2.264, 6.139], [9.962, 4.317, 6.927], [0.97, 10.0, 13.785], [4.354, 2.448, 8.541], [2.32, 7.533, 7.625], [6.473, 6.124, 5.956], [8.878, 5.3, 6.204], [1.109, 0.936, 5.12], [4.194, 8.634, 9.246], [0.96, 6.769, 8.1], [9.624, 3.639, 8.374], [4.681, 8.892, 6.85], [5.628, 5.337, 7.107], [1.935, 1.818, 9.047], [3.78, 10.468, 5.041], [9.282, 10.277, 11.702], [0.682, 5.58, 14.518], [0.599, 10.266, 9.641], [5.754, 5.105, 21.726], [7.009, 1.603, 23.307], [6.992, 4.465, 16.683], [5.966, 1.732, 19.585], [8.478, 5.107, 21.913], [5.755, 1.604, 21.725], [5.717, -0.146, 23.682], [3.455, 6.671, 18.344], [5.716, 6.86, 23.682], [2.09, 1.904, 18.35], [3.048, 6.925, 16.494], [10.348, 5.585, 17.75], [0.462, 3.356, 23.674], [9.594, 6.855, 22.2], [4.413, 8.67, 18.196], [9.799, 6.869, 20.005], [7.111, 3.216, 20.235], [3.179, -0.035, 18.627], [8.572, -0.36, 18.032], [7.012, 8.602, 23.307], [4.528, 1.332, 18.006], [3.23, 1.606, 21.922], [5.758, 8.6, 21.724], [9.592, 3.355, 22.199], [0.463, -0.145, 23.675], [7.386, 8.182, 18.587], [8.479, 8.604, 21.914], [2.362, 4.7, 18.536], [7.004, 0.084, 19.238], [4.342, 6.858, 22.212], [7.962, -0.388, 16.216], [8.159, 6.854, 23.73], [2.904, 3.356, 23.734], [4.943, 6.825, 20.019], [5.716, 3.358, 23.682], [9.795, 1.258, 17.899], [8.157, 3.355, 23.726], [1.754, 8.604, 23.307], [10.387, 3.398, 19.916], [0.462, 6.855, 23.675], [1.814, -0.1, 20.085], [5.616, 4.68, 15.219], [6.033, 4.775, 19.691], [4.845, 5.201, 17.945], [0.453, 1.492, 19.531], [0.505, 5.099, 21.718], [4.458, 3.333, 20.004], [1.756, 5.103, 23.306], [7.011, 5.105, 23.307], [1.903, 7.021, 19.639], [4.6, -0.094, 20.144], [6.091, 3.126, 17.914], [9.593, -0.144, 22.201], [3.227, 8.608, 21.922], [2.903, -0.144, 23.737], [3.228, 5.107, 21.92], [0.502, 1.603, 21.72], [8.159, -0.146, 23.729], [4.343, -0.144, 22.213], [9.762, -0.243, 20.029], [8.738, 6.792, 17.981], [0.677, 8.693, 19.553], [5.815, 8.741, 19.606], [4.344, 3.358, 22.21], [8.282, 3.516, 15.588], [3.785, 3.264, 17.977], [2.893, 1.295, 13.51], [0.504, 8.601, 21.72], [8.475, 1.604, 21.913], [1.756, 1.605, 23.306], [2.902, 6.856, 23.735], [0.673, 5.27, 19.547], [0.899, 8.206, 15.775], [7.996, 7.966, 12.331], [3.419, 3.326, 15.919], [7.577, 5.286, 18.552], [1.649, 8.762, 12.427], [1.833, 9.2, 17.882], [8.236, 1.145, 14.441], [9.869, 8.546, 17.896], [2.345, 7.501, 13.675], [4.513, 5.181, 12.074], [6.131, 0.518, 10.349], [8.717, 5.422, 13.797], [4.968, 7.51, 15.121], [3.429, 5.31, 14.061], [7.894, 6.316, 16.159], [0.507, 3.399, 16.392]]}, "run_times": ["melt and quench of 2 cells with the learned potential PET-MAD, 64 runs (160 atoms): 1,938 to 5,224 s each on 4 vCPUs (AMD EPYC, Intel Xeon).", "r²SCAN relaxation, 127 runs (160 atoms): 118 to 1,087 s each on 16 vCPUs (AMD EPYC, Intel Xeon).", "HSE06 single point, 4 runs (160 atoms): 480 to 941 s each on 16 vCPUs (AMD EPYC, Intel Xeon)."]}